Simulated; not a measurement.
{"formula": "Sc2Ir6P", "space_group": "Fm-3m", "property": "Bader charges", "method": {"name": "r²SCAN, with Bader's analysis of the density", "program": "our DFT code", "known_error": "In our tests on over 100 crystals, our DFT code's and VASP's mean charges of an element differed by 0.01 e in the median, and by about 0.3 e at most, in perchlorates, where our DFT code's match a calculation with all the electrons."}, "notes": ["A Bader charge is not an oxidation state: in a salt it's usually smaller, and in an alloy it also counts how the atoms share the space.", "Our own script averages the atoms' charges, and gives any maximum of the density on a bond between two like atoms of a non-metal or metalloid to those atoms.", "Electrons between the atoms, as in an electride, count as an atom's unless the density has a maximum there.", "The values leave out spin–orbit coupling."], "structure": {"cell": {"a": 8.229}, "sites": [["Sc", "8c", 0.25, 0.25, 0.25], ["Ir", "24e", 0.2677, 0, 0], ["P", "4a", 0, 0, 0]], "relaxed_in": "r²SCAN", "starting_structure": "a calculated one from the Alexandria database"}, "values": {"mean_charges_e": {"Sc": 1.71, "Ir": -0.63, "P": 0.37}, "mean_basin_volumes_Å3": {"Sc": 9.7, "Ir": 18.4, "P": 9.2}}, "ground_state": {"method": "r²SCAN", "program": "our DFT code", "energy_above_hull_meV_per_atom": 40, "magnetic_order": "none"}, "run_times": {"this_property": ["Our DFT code, r²SCAN single point with Bader charges (9 atoms, 9×9×9 k-mesh): 32 s on 4 vCPUs (AMD EPYC)."]}}